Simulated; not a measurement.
{"formula": "Ca4Zn3Sn", "space_group": "R-3m", "property": "orbital make-up of the electronic states", "method": {"name": "r²SCAN, with Löwdin's projections of the states", "program": "our DFT code", "known_error": "In our tests on 61 crystals, our DFT code and VASP agreed within 0.05 eV on a centre and 1 point on a share nine times in ten, but another choice of orbitals often changes a share by 10 to 60% of itself, and typically moves a centre by 0.1 eV, or by 0.3 for an early metal's d and 0.7 for a metal's p."}, "notes": ["Our DFT code projects the states on free atoms' orbitals, made orthogonal by Löwdin's method, and our own script averages over energy, so counts and shares are approximate.", "A shell's centre is the mean energy of the middle 80% of its filled states, over all its element's atoms, and its marks are the means around their 10% and 90% points. Its count includes its share of the bonds, so a formally empty shell has one too.", "In our tests against measurement (in arXiv:1505.05245 and arXiv:2007.11150), r²SCAN put the d states of Zn and Cd 1.6 to 3.2 eV too high.", "Energies are from the Fermi level, and states are counted down to −17 eV. A shell may have gaps between its marks, so its centre is a mean and needn't be a level. Weight in a distant band can pull a mark far out, and the centre too.", "Densities of states are of both spins, and are converged to about 5%, except beside narrow peaks and in dips. Those at the Fermi level are averaged over about 0.1 eV, so beside a steep edge they take in its tail.", "The empty d shell of Ca is projected on for the shares, and not for the counts.", "The d shell of Ca is wide enough to take in part of the neighbours' states, so its weight at the Fermi level can be too high.", "These states are calculated without spin–orbit coupling, which would split Sn 5p."], "caution": "Some of these results are doubtful; see the notes after them.", "values": {"filled_shells": {"Zn 3d": {"electrons_per_atom": 10.0, "centre_eV": -7.21, "lower_mark_eV": -7.3, "upper_mark_eV": -7.0}, "Sn 5s": {"electrons_per_atom": 1.7, "centre_eV": -7.18, "lower_mark_eV": -7.8, "upper_mark_eV": -4.2}, "Sn 5p": {"electrons_per_atom": 4.2, "centre_eV": -1.72, "lower_mark_eV": -3.6, "upper_mark_eV": -0.8}}, "states_at_the_fermi_level_per_eV_per_atom": 0.61, "mean_states_per_eV_per_atom_in_ranges_from_the_fermi_level": {"−1.5 to 0 eV": 0.56, "−0.3 to 0 eV": 0.72, "0 to 0.3 eV": 0.55, "0 to 1.5 eV": 0.44}, "shares_at_the_fermi_level_percent": {"Ca 3d": 48, "Sn 5p": 10, "the rest": 41}, "states_at_the_fermi_level_per_eV_per_atom_of_its_element": {"Ca 3d": 0.59, "Zn 3d": 0.006, "Sn 5s": 0.022, "Sn 5p": 0.49}}, "structure": {"cell": {"a": 5.227, "c": 25.782}, "sites": [["Ca", "6c", 0, 0, 0.1227], ["Ca", "6c", 0, 0, 0.3735], ["Zn", "3a", 0, 0, 0], ["Zn", "6c", 0, 0, 0.2538], ["Sn", "3b", 0, 0, 0.5]], "relaxed_in": "r²SCAN", "starting_structure": "a calculated one from the Alexandria database"}, "ground_state": {"method": "r²SCAN", "program": "our DFT code", "energy_above_hull_meV_per_atom": 97, "magnetic_order": "none"}, "notes_on_the_results": {"notes": ["Within 1.5 eV of the Fermi level the density of states, per eV and atom and averaged over about 0.1 eV, is highest (1.10) at −1.40 eV. It stays above half of that from −1.58 to −1.23 eV, which reaches beyond those 1.5 eV. Within 1.5 eV of the Fermi level it is lowest (0.25) at +0.45 eV.", "The rest of the states lies in shells that aren't named, such as most elements' outer s, or in no orbital, as between the atoms. At the Fermi level it is so large that the named shells are a poor description. Most metals' empty p shells aren't projected on, so their neighbours' counts and shares take in part of that weight."]}, "run_times": {"this_property": ["Our DFT code, r²SCAN single point with density of states, 2 runs (8 atoms, 8×8×8 k-mesh, 15×15×15 k-mesh for the density of states): 22 to 23 s each on 16 vCPUs (AMD EPYC).", "Of these, the runs added for the analysis of the shells (methods run: r²SCAN) used 5.9 vCPU-minutes.", "Of these, the runs added for the analysis of the Fermi level (methods run: r²SCAN) used 6.1 vCPU-minutes.", "A calculation may also rest on runs that weren't added for it."]}}